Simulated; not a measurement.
{"formula": "CaPtF6", "space_group": "P-31c", "property": "surface energy and band edges", "of": {"face": "(1 0 -1 0)", "termination": "Ca, with 4 F at 0.14 Å beneath it as cut"}, "method": {"name": "r²SCAN on a slab", "program": "dft"}, "notes": ["The cut breaks 7.7 Ca–F (2.27 Å) bonds per nm², for the two new faces together.", "The slab is bare and stoichiometric. A learned potential (PET-OMat) chose its cut and starting positions, from which r²SCAN relaxed it.", "The values leave out spin–orbit coupling.", "The remaining notes are on the crystal's structure and ground state.", "In our tests on compounds of Rh, Ir, Pd, Pt or Au with oxygen or a halogen, the gap in r²SCAN was typically 30 to 50% narrower than HSE06's, which may itself be too wide.", "With spin–orbit coupling a gap in r²SCAN is usually too narrow, so it needn't be nearer the real one than the gap without."], "caution": "Some of these results are doubtful; see the notes after them.", "values": {"surface_energy_J_per_m2": null, "ionisation_energy_eV": null, "electron_affinity_eV": null}, "structure": {"cell": {"a": 5.175, "c": 9.996}, "sites": [["Ca", "2c", "1/3", "2/3", 0.25], ["Pt", "2b", 0, 0, 0], ["F", "12i", -0.0024, 0.3013, 0.1148]], "relaxed_in": "r²SCAN", "starting_structure": "a calculated one from the Alexandria database", "slab": {"atoms": 96, "thickness_A": 13.4, "surface_cell": {"a": 10.0, "b": 10.35, "gamma": 90.0}}}, "ground_state": {"method": "r²SCAN", "program": "dft", "energy_above_hull_meV_per_atom": 0, "magnetic_order": "none"}, "notes_on_the_results": {"notes": ["More than 3.5 Å below the face, neighbouring atoms move 0.6 Å against each other as the slab relaxes, so it may no longer be a piece of this crystal. So its figures are unreliable, and none is given as a value."], "on_the_method": {"known_error": "None applies, since it gives no value."}}, "run_times": {"this_property": ["The learned potential PET-OMat, first guess at the structure, which DFT may not use (16 atoms): 9 s on 4 vCPUs (AMD EPYC).", "The learned potential PET-OMat, screening and relaxations of candidate slabs, 3 runs (at most 128 atoms): from 3.6 min (1 face) to 14 min (14 faces) on 16 vCPUs, summing to 22 min.", "r²SCAN relaxation in a fixed cell, 5 runs (cell with vacuum): from 52 s (64 atoms, 4 k-points, 5 steps) to 2.3 min (96 atoms, 8 k-points, 7 steps) on 16 vCPUs (Intel Xeon), summing to 8.0 min.", "r²SCAN single point, 8 runs: from 12 s (32 atoms, 36 k-points) to 73 s (96 atoms, 6 k-points, cell with vacuum) on 16 vCPUs (Intel Xeon), summing to 6.1 min.", "r²SCAN single point, 2 runs (16 atoms): 9 s (64 k-points) and 16 s (90 k-points) on 4 vCPUs (Intel Xeon).", "r²SCAN single point with band energies, 2 runs (96 atoms, cell with vacuum): 3.2 min (9 k-points, bands at 14 k-points) and 3.6 min (8 k-points, bands at 22 k-points) on 16 vCPUs (Intel Xeon).", "r²SCAN single point with band energies, 2 runs (16 atoms, bands at 1 k-point): 6 s (32 k-points) and 13 s (48 k-points) on 4 vCPUs (Intel Xeon).", "HSE06 single point (16 atoms, 32 k-points): 14 s on 16 vCPUs (AMD EPYC).", "HSE06 single point, 2 runs (64 atoms, cell with vacuum): 2.3 min (3 k-points) and 4.1 min (4 k-points) on 16 vCPUs (Intel Xeon).", "Together these used 13 vCPU-hours.", "These runs were for 3 cuts of its faces together."]}}